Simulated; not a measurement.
{"formula": "Na3La2TiS6", "space_group": "C2/m", "property": "effective masses", "method": {"name": "r²SCAN without spin–orbit coupling or phonons, as the bare bands' conductivity masses, averaged over each edge's carriers at 300 K", "program": "The DFT code and BoltzTraP2 26.3.1", "known_error": "We have no test on magnets or on bands as narrow as its holes', whose masses depend strongly on the functional, and whose real carriers often hop as small polarons."}, "notes": ["A carrier's mass is the harmonic mean over directions.", "The distance to the next band is the least at one k-point, among the states within 0.1 eV of the edge.", "The moments are held in their order, which a real crystal may have lost at 300 K. Another order, even of nearly the same energy, can halve or double a heavy mass.", "Values are capped at 50 mₑ. A heavier mass is only rough, and the interpolation's noise can make it far too light.", "The remaining notes are on the crystal's structure and ground state.", "r²SCAN can choose the wrong magnetic order, or give one to a crystal that really has none."], "caution": "Some of these results are doubtful; see the notes after them.", "values": {"electron_mass_mₑ": 3.0, "electron_masses_by_direction_mₑ": {"at 15° from a": 2.1, "at 15° from the normal to the ab plane": 3.1, "along b": 4.5}, "electron_density_of_states_mass_mₑ": 3.8, "effective_density_of_conduction_states_at_300_K_per_cm3": 1.9e+20, "distance_to_the_next_conduction_band_of_its_spin_eV": 0.02, "hole_mass_mₑ": 15, "hole_masses_by_direction_mₑ": {"along b": 7.0, "at 12° from [101]": 23, "at 12° from [10−1]": "over 50"}, "hole_density_of_states_mass_mₑ": 15, "effective_density_of_valence_states_at_300_K_per_cm3": 1.5e+21, "distance_to_the_next_valence_band_of_its_spin_eV": 1.48}, "structure": {"cell": {"a": 7.02, "b": 12.072, "c": 7.009, "beta": 109.18}, "sites": [["Na", "2a", 0, 0, 0], ["Na", "4g", 0, 0.3351, 0], ["La", "4h", 0, 0.1695, 0.5], ["Ti", "2d", 0, 0.5, 0.5], ["S", "4i", 0.2771, 0, 0.7177], ["S", "8j", 0.2321, 0.3478, 0.7321]], "relaxed_in": "r²SCAN", "starting_structure": "a calculated one from the Alexandria database"}, "ground_state": {"method": "r²SCAN", "program": "dft", "energy_above_hull_meV_per_atom": 56, "magnetic_order": "antiferromagnetic"}, "notes_on_the_results": {"notes": ["Holes: 7.03 mₑ along b, 23.0 at 12° from [101] and 87 at 12° from [10−1], with a harmonic mean of 15.2. Their density-of-states mass, with all bands and valleys, is 15.2 mₑ. At the edge's own wavevector, the next band of its spin lies 1.59 eV lower. Among the states within 0.1 eV of the edge, that vertical distance falls to about 1.48 eV.", "The gap of these bands, 0.72 eV, is well under HSE06's, 2.26, but HSE06 can overstate the gaps of such compounds, so either may be the nearer.", "The magnetic cell is twice as large as the crystal's primitive cell. That folds the bands, so the next band can be the same one, brought from another wavevector.", "The remaining notes are on the crystal's structure and ground state.", "Without a U, the gap in r²SCAN of a compound with moments on an open d shell can be several times too narrow."]}, "run_times": {"this_property": ["r²SCAN single point with band energies, 6 runs (24 atoms, 80 k-points, spin-polarised): from 42 s (bands at 1 k-point) to 3.3 min (bands at 320 k-points) on 16 vCPUs (Intel Xeon), summing to 11 min.", "BoltzTraP2, band interpolation and Boltzmann transport (24 atoms, 10 bands, 305 irreducible k-points): 4 s on 4 vCPUs (Intel Xeon).", "Together these used 2.9 vCPU-hours."]}}